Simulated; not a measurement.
{"formula": "Ca2Ni4SiP3", "space_group": "P4mm", "property": "orbital make-up of the electronic states", "method": {"name": "r²SCAN, with Löwdin's projections of the states", "program": "our DFT code", "known_error": "In our tests on 61 crystals, our DFT code and VASP agreed within 0.05 eV on a centre and 1 point on a share nine times in ten, but another choice of orbitals often changes a share by 10 to 60% of itself, and typically moves a centre by 0.1 eV, or by 0.3 for an early metal's d and 0.7 for a metal's p."}, "notes": ["Our DFT code projects the states on free atoms' orbitals, made orthogonal by Löwdin's method, and our own script averages over energy, so counts and shares are approximate.", "A shell's centre is the mean energy of the middle 80% of its filled states, over all its element's atoms, and its marks are the means around their 10% and 90% points. Its count includes its share of the bonds, so a formally empty shell has one too.", "Energies are from the Fermi level, and states are counted down to −12 eV, or −17 for Si 3p and P 3p. A shell may have gaps between its marks, so its centre is a mean and needn't be a level. Weight in a distant band can pull a mark far out, and the centre too.", "Densities of states are of both spins, and are converged to about 5%, except beside narrow peaks and in dips. Those at the Fermi level are averaged over about 0.1 eV, so beside a steep edge they take in its tail.", "The rest of the states lies in shells that aren't named, such as most elements' outer s, or in no orbital, as between the atoms. Most metals' empty p shells aren't projected on, so their neighbours' counts and shares take in part of that weight.", "The empty d shell of Ca is projected on for the shares, and not for the counts.", "The d shell of Ca is wide enough to take in part of the neighbours' states, so its weight at the Fermi level can be too high."], "values": {"filled_shells": {"Ni 3d": {"electrons_per_atom": 8.9, "centre_eV": -2.29, "lower_mark_eV": -4.2, "upper_mark_eV": -0.7}, "Si 3p": {"electrons_per_atom": 3.3, "centre_eV": -3.71, "lower_mark_eV": -7.0, "upper_mark_eV": -0.9}, "P 3p": {"electrons_per_atom": 4.0, "centre_eV": -4.65, "lower_mark_eV": -7.0, "upper_mark_eV": -1.3}}, "states_at_the_fermi_level_per_eV_per_atom": 0.51, "mean_states_per_eV_per_atom_in_ranges_from_the_fermi_level": {"−1.5 to 0 eV": 0.72, "−0.3 to 0 eV": 0.66, "0 to 0.3 eV": 0.4, "0 to 1.5 eV": 0.28}, "shares_at_the_fermi_level_percent": {"Ni 3d": 53, "P 3p": 19, "Ca 3d": 12, "Si 3p": 7, "the rest": 10}, "states_at_the_fermi_level_per_eV_per_atom_of_its_element": {"Ca 3d": 0.3, "Ni 3d": 0.68, "Si 3p": 0.34, "P 3p": 0.32}}, "structure": {"cell": {"a": 3.902, "c": 9.403}, "sites": [["Ca", "1a", 0, 0, 0], ["Ca", "1b", 0.5, 0.5, 0.4946], ["Ni", "2c", 0.5, 0, 0.2457], ["Ni", "2c", 0.5, 0, 0.7532], ["Si", "1a", 0, 0, 0.6252], ["P", "1a", 0, 0, 0.373], ["P", "1b", 0.5, 0.5, 0.1239], ["P", "1b", 0.5, 0.5, 0.8737]], "relaxed_in": "r²SCAN", "starting_structure": "a calculated one, made by putting other elements into a structure from the Materials Project or the Crystallography Open Database and relaxing it with the learned potential PET-OMat"}, "ground_state": {"method": "r²SCAN", "program": "our DFT code", "energy_above_hull_meV_per_atom": 12, "magnetic_order": "none"}, "notes_on_the_results": {"notes": ["Within 1.5 eV of the Fermi level the density of states, per eV and atom and averaged over about 0.1 eV, is highest (1.00) at −1.40 eV. Within 1.5 eV of the Fermi level it is lowest (0.16) at +1.30 eV."]}, "run_times": {"this_property": ["Our DFT code, r²SCAN single point with density of states, 2 runs (10 atoms, 324 k-points, 2,023-point k-mesh for the density of states): 20 to 22 s each on 16 vCPUs (AMD EPYC).", "Of these, the runs added for the analysis of the shells (methods run: r²SCAN) used 5.3 vCPU-minutes.", "Of these, the runs added for the analysis of the Fermi level (methods run: r²SCAN) used 5.9 vCPU-minutes.", "A calculation may also rest on runs that weren't added for it."]}}